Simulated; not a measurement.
{"series": "Ions by the loss of CO from Mo(CO)2L (L neutral), in the gas", "what_changes": "the ligand L", "about": "These values are gathered from the members' own records, and the series may have further members that aren't given here. A pair of members is compared in the methods that have both. The methods disagree on it if two put it in opposite orders, each by more than any stated margin, and it's otherwise too close to tell if one is within that margin. Signs are counted likewise. A percentage is null where the mean size is within the margin. Agreement between methods doesn't show that they're right.", "quantities": [{"quantity": "the threshold at 0 K of dissociative ionisation, in eV", "methods_and_checks": ["A threshold is the least energy that an electron has to bring for the parts at rest, with no barrier or resonance calculated, and a negative one means that the step gives out energy. Single points in PySCF, in a triple-zeta basis with diffuse functions (quadruple zeta for CCSD(T)), on ωB97X-D3(BJ) structures, with a shared spin–orbit shift and, unless the value is vertical, zero-point energy. A member may never have been made. Each ion has the lowest form that any start reached. Other isomers weren't searched for, and may lie lower. The check that follows covers only the members that are marked as within it. On 16 measured thresholds of dissociative ionisation (of halomethanes, three hydrides and three carbonyls), ωB97M-V is off by a mean of 0.25 eV (2.1%), which passes the limit of 3% that was set beforehand, as do its trends."], "members": [{"member": "e⁻ + Mo(C6H6)(CO)2 → Mo(C6H6)(CO)⁺ + CO + 2 e⁻ (L = C6H6, benzene)", "note": "ωB97M-V lies 0.47 eV outside the other functionals' range for this value, so the main value is unsure. In smaller compounds of transition metals where it did so, CCSD(T) usually lay towards the others.", "ωB97M-V": 8.15, "PBE0-D3(BJ)": 8.62, "r²SCAN-D4": 8.84, "B2GP-PLYP-D3(BJ)": 8.8}, {"member": "e⁻ + Mo(PhEt)(CO)2 → Mo(PhEt)(CO)⁺ + CO + 2 e⁻ (L = PhEt, ethylbenzene)", "note": "ωB97M-V lies 0.44 eV outside the other functionals' range for this value, so the main value is unsure. In smaller compounds of transition metals where it did so, CCSD(T) usually lay towards the others.", "ωB97M-V": 8.0, "PBE0-D3(BJ)": 8.45, "r²SCAN-D4": 8.64, "B2GP-PLYP-D3(BJ)": 8.62}, {"member": "e⁻ + Mo(cod)(CO)2 → Mo(cod)(CO)⁺ + CO + 2 e⁻ (L = cod, 1,5-cyclooctadiene)", "note": "ωB97M-V lies 0.33 eV outside the other functionals' range for this value, so the main value is unsure. In smaller compounds of transition metals where it did so, CCSD(T) usually lay towards the others.", "ωB97M-V": 7.5, "PBE0-D3(BJ)": 7.83, "r²SCAN-D4": 7.96, "B2GP-PLYP-D3(BJ)": 8.02}, {"member": "e⁻ + Mo(C4H6)(CO)2 → Mo(C4H6)(CO)⁺ + CO + 2 e⁻ (L = C4H6, butadiene)", "note": "The quartet of Mo(C4H6)(CO)⁺ lies too close to its doublet to be sure of its spin.", "ωB97M-V": 8.27, "PBE0-D3(BJ)": 8.66, "r²SCAN-D4": 8.82, "B2GP-PLYP-D3(BJ)": 8.8, "CCSD(T)": 8.57}, {"member": "e⁻ + Mo(C2H4)(CO)2 → Mo(C2H4)(CO)⁺ + CO + 2 e⁻ (L = C2H4, ethylene)", "note": "The methods disagree on the spin of Mo(C2H4)(CO)⁺: the quartet is lower in PBE0-D3(BJ) and r²SCAN-D4, by up to 0.10 eV. The relaxed Mo(C2H4)(CO)⁺ is taken as the sextet in every method. CCSD(T) is unsure, since its triples move it by 1.06 eV for this value.", "ωB97M-V": 8.2, "PBE0-D3(BJ)": 8.82, "r²SCAN-D4": 9.1, "B2GP-PLYP-D3(BJ)": 8.98, "CCSD(T)": 8.54}, {"member": "e⁻ + Mo(CO)3 → Mo(CO)2⁺ + CO + 2 e⁻ (L = CO, carbonyl)", "note": "ωB97M-V is 0.38 eV from CCSD(T) for this value, so the main value is unsure. CCSD(T) is unsure, since its triples move it by 1.11 eV for this value.", "ωB97M-V": 8.99, "PBE0-D3(BJ)": 9.77, "r²SCAN-D4": 10.12, "B2GP-PLYP-D3(BJ)": 9.89, "CCSD(T)": 9.37}, {"member": "e⁻ + Mo(CO)2(NO) → Mo(CO)(NO)⁺ + CO + 2 e⁻ (L = NO, nitrosyl)", "note": "ωB97M-V is 0.38 eV from CCSD(T) for this value, so the main value is unsure. CCSD(T) is unsure, since its triples move it by 0.68 eV for this value. Its own record has more doubts.", "ωB97M-V": 8.38, "PBE0-D3(BJ)": 8.97, "r²SCAN-D4": 9.24, "B2GP-PLYP-D3(BJ)": 9.09, "CCSD(T)": 8.76}, {"member": "e⁻ + Mo(CO)2(N2) → Mo(CO)(N2)⁺ + CO + 2 e⁻ (L = N2, dinitrogen)", "note": "CCSD(T) is unsure, since its triples move it by 1.08 eV for this value.", "ωB97M-V": 8.1, "PBE0-D3(BJ)": 8.87, "r²SCAN-D4": 9.24, "B2GP-PLYP-D3(BJ)": 8.98, "CCSD(T)": 8.43}, {"member": "e⁻ + Mo(CO)2(CNMe) → Mo(CO)(CNMe)⁺ + CO + 2 e⁻ (L = CNMe, methyl isocyanide)", "note": "ωB97M-V is 0.40 eV from CCSD(T) for this value, so the main value is unsure. CCSD(T) is unsure, since its triples move it by 1.11 eV for this value.", "ωB97M-V": 7.72, "PBE0-D3(BJ)": 8.47, "r²SCAN-D4": 8.78, "B2GP-PLYP-D3(BJ)": 8.64, "CCSD(T)": 8.13}, {"member": "e⁻ + Mo(CO)2(PF3) → Mo(CO)(PF3)⁺ + CO + 2 e⁻ (L = PF3, trifluorophosphine)", "note": "ωB97M-V lies 0.62 eV outside the other functionals' range for this value, so the main value is unsure. In smaller compounds of transition metals where it did so, CCSD(T) usually lay towards the others. The quartet of Mo(CO)(PF3)⁺ lies too close to its sextet to be sure of its spin.", "ωB97M-V": 9.13, "PBE0-D3(BJ)": 9.75, "r²SCAN-D4": 10.06, "B2GP-PLYP-D3(BJ)": 9.97}, {"member": "e⁻ + Mo(CO)2(PH3) → Mo(CO)(PH3)⁺ + CO + 2 e⁻ (L = PH3, phosphine)", "note": "ωB97M-V is 0.38 eV from CCSD(T) for this value, so the main value is unsure. CCSD(T) is unsure, since its triples move it by 1.07 eV for this value.", "ωB97M-V": 7.94, "PBE0-D3(BJ)": 8.57, "r²SCAN-D4": 8.86, "B2GP-PLYP-D3(BJ)": 8.81, "CCSD(T)": 8.33}, {"member": "e⁻ + Mo(CO)2(PMe3) → Mo(CO)(PMe3)⁺ + CO + 2 e⁻ (L = PMe3, trimethylphosphine)", "note": "ωB97M-V lies 0.58 eV outside the other functionals' range for this value, so the main value is unsure. In smaller compounds of transition metals where it did so, CCSD(T) usually lay towards the others.", "ωB97M-V": 7.66, "PBE0-D3(BJ)": 8.24, "r²SCAN-D4": 8.54, "B2GP-PLYP-D3(BJ)": 8.6}, {"member": "e⁻ + Mo(CO)2(NH3) → Mo(CO)(NH3)⁺ + CO + 2 e⁻ (L = NH3, ammine)", "note": "ωB97M-V is 0.35 eV from CCSD(T) for this value, so the main value is unsure. CCSD(T) is unsure, since its triples move it by 0.98 eV for this value. Its own record has more doubts.", "ωB97M-V": 6.95, "PBE0-D3(BJ)": 7.45, "r²SCAN-D4": 7.69, "B2GP-PLYP-D3(BJ)": 7.73, "CCSD(T)": 7.3}], "agreement": {"margin": 0.05, "all methods": {"on_each_member's_sign": {"agree": 13, "disagree": 0}, "on_each_pair's_order": {"agree": 63, "disagree": 6, "too_close_to_tell": 9}}, "PBE0-D3(BJ) against ωB97M-V": {"on_each_member's_sign": {"agree": 13, "disagree": 0}, "on_each_pair's_order": {"agree": 68, "disagree": 3, "too_close_to_tell": 7}, "mean_difference": 0.575, "mean_absolute_difference_as_percent_of_the_mean_size": 7.1, "mean_absolute_difference_in_changes_between_members_as_percent_of_their_mean_size": 25.5}, "r²SCAN-D4 against ωB97M-V": {"on_each_member's_sign": {"agree": 13, "disagree": 0}, "on_each_pair's_order": {"agree": 65, "disagree": 6, "too_close_to_tell": 7}, "mean_difference": 0.838, "mean_absolute_difference_as_percent_of_the_mean_size": 10.4, "mean_absolute_difference_in_changes_between_members_as_percent_of_their_mean_size": 38.0}, "B2GP-PLYP-D3(BJ) against ωB97M-V": {"on_each_member's_sign": {"agree": 13, "disagree": 0}, "on_each_pair's_order": {"agree": 66, "disagree": 3, "too_close_to_tell": 9}, "mean_difference": 0.765, "mean_absolute_difference_as_percent_of_the_mean_size": 9.5, "mean_absolute_difference_in_changes_between_members_as_percent_of_their_mean_size": 25.9}, "CCSD(T) against ωB97M-V": {"on_each_member's_sign": {"agree": 8, "disagree": 0}, "on_each_pair's_order": {"agree": 27, "disagree": 0, "too_close_to_tell": 1}, "mean_difference": 0.36, "mean_absolute_difference_as_percent_of_the_mean_size": 4.5, "mean_absolute_difference_in_changes_between_members_as_percent_of_their_mean_size": 6.5}}}, {"quantity": "the threshold at 0 K of dissociative attachment, with the electron on what remains, in eV"}]}